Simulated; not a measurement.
{"formula": "Ti2Pt9Ga", "space_group": "P4/mmm", "property": "plasma frequency and Fermi velocity", "method": {"name": "r²SCAN", "program": "The DFT code and BoltzTraP2 26.3.1", "known_error": "In our tests on 28 metals, its plasma frequencies missed the measured ones by 13% in the median and were mostly too high, most of all in the magnets Fe and FeSn, at 1.7 and 2.6 times the measured."}, "notes": ["BoltzTraP2 interpolated the bands from 126 irreducible k-points. The sums over the Fermi surface are at 300 K, without spin–orbit coupling. The plasma frequency is Drude's, unscreened. All electrons are taken to have one mean free path λ, which isn't calculated. Correlations that make electrons heavier are left out."], "values": {"plasma_frequency_eV": 2.83, "rms_fermi_velocity_1e5_m_per_s": 3.58, "resistivity_times_mean_free_path_1e-16_ohm_m2": 24.2, "lowest_plasma_frequency_eV": 2.72, "highest_plasma_frequency_eV": 2.88, "resistivity_times_mean_free_path_along_best_axis_1e-16_ohm_m2": 23.3, "resistivity_times_mean_free_path_along_worst_axis_1e-16_ohm_m2": 26.4}, "structure": {"cell": {"a": 3.917, "c": 11.746}, "sites": [["Ti", "2g", 0, 0, 0.3303], ["Pt", "1c", 0.5, 0.5, 0], ["Pt", "2e", 0, 0.5, 0.5], ["Pt", "2h", 0.5, 0.5, 0.3346], ["Pt", "4i", 0, 0.5, 0.1703], ["Ga", "1a", 0, 0, 0]], "relaxed_in": "r²SCAN", "starting_structure": "a calculated one from the Alexandria database"}, "ground_state": {"method": "r²SCAN", "program": "dft", "energy_above_hull_meV_per_atom": 0, "magnetic_order": "none"}, "notes_on_the_results": {"notes": ["The plasma frequency is 2.88 eV in the ab plane and 2.72 along c, with a root mean square of 2.83. On their own k-mesh, these sums have 0.36 states per eV and atom at the Fermi level.", "The resistivity times λ is 23.3 × 10⁻¹⁶ Ω m² in the ab plane and 26.4 along c, with a harmonic mean of 24.2."]}, "run_times": {"this_property": ["r²SCAN single point with band energies (12 atoms, 256 k-points, bands at 56 k-points): 20 s on 4 vCPUs (AMD EPYC).", "r²SCAN single point with band energies, 2 runs (12 atoms, 256 k-points): 12 s (bands at 126 k-points) and 25 s (bands at 320 k-points) on 16 vCPUs (AMD EPYC).", "BoltzTraP2, band interpolation and Boltzmann transport, 2 runs (12 atoms, 9 bands): 3 s (56 irreducible k-points) and 3 s (126 irreducible k-points) on 4 vCPUs (AMD EPYC).", "Together these used 12 vCPU-minutes."]}}